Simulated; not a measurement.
{"material": "Si₀.₃₄₃₇₅Ge₀.₆₅₆₂₅/Si₀.₉₃₇₅Sn₀.₀₆₂₅ on Si₀.₉₃₇₅Sn₀.₀₆₂₅(110)", "family": "junctions of silicon, germanium and tin", "design": {"substrate": "Si0.9375Sn0.0625", "face": "110", "first": "Si0.34375Ge0.65625", "second": "Si0.9375Sn0.0625"}, "junction": "Si₀.₃₄₃₇₅Ge₀.₆₅₆₂₅/Si₀.₉₃₇₅Sn₀.₀₆₂₅ on Si₀.₉₃₇₅Sn₀.₀₆₂₅(110)", "substrate": "Si0.9375Sn0.0625", "face": "110", "method": "VASP. Each layer is strained to the substrate's lattice and relaxed in r²SCAN+rVV10. Its band edges are HSE06's, plus the shift that spin–orbit coupling gives the valence edge in r²SCAN. A superlattice of the two, relaxed in r²SCAN, lines them up. An alloy's conduction edge is the centre of its lowest unfolded valley. Its valence edge comes from the centre of its cell's three top levels, split again by the standard three-band formula, with its parents' calculated splitting under this strain and the cell's own strength of spin–orbit coupling.", "check_against_measurements": {"summary": "Against 19 measured junctions on (001), the barrier for holes missed by 0.10 eV on average, which passed narrowly. Most were measured by only one laboratory each, 17 have pure silicon as one side, and only three differ in tin, by up to 10%. The four barriers for electrons all join silicon to alloys with at most 35% germanium, so those in germanium-rich or tin alloys are unchecked, as are junctions of germanium with its tin alloys, the (110) face and the gaps.", "properties": {"barrier for holes": {"bar": "met", "least_change_taken_as_resolved": "0.2 eV"}, "barrier for electrons": {"bar": "missed, with only four measured junctions against the six needed, though those were 0.05 eV off on average", "least_change_taken_as_resolved": "0.2 eV"}}}, "limits": "The atoms are at rest and the interfaces abrupt. Each layer is taken as coherent and uniform, whether or not it could be grown so. This method's gaps are mostly too small, by up to about 0.3 eV in cubic III–V compounds, 0.5 in cubic II–VI ones and 0.9 in ZnO, so it can close a narrow gap that is really open. Against the centre of the top levels in cells of 256 atoms, in r²SCAN without spin–orbit coupling, an alloy's valence edge was mostly within 0.04 eV, but up to 0.12 too low in alloys of very unlike anions, whose highest, partly localised level lay up to 0.18 above it. The small cell also mixes the valleys, so the conduction edge can lie 0.3 eV above the cell's lowest level, and is then uncertain by about 0.1.", "definition": "A barrier is the step in energy that a carrier meets in passing from the first layer into the second, as the mean of the superlattice's two interfaces. For electrons it is the second layer's conduction edge less the first's, and for holes the first layer's valence edge less the second's.", "barriers_eV": {"HSE06": {"electrons": -0.244, "holes": 0.42}, "HSE06 with spin–orbit coupling": {"electrons": -0.244, "holes": 0.438}}, "alignment_as_calculated": "of type II, with electrons in the second layer and holes in the first, whose edges lie 0.53 eV apart", "first_layer": {"material": "Si0.34375Ge0.65625", "cell": "one special quasirandom structure of 32 atoms", "unstrained_a_by_Vegards_law_A": 5.575, "mean_strain_in_plane_percent": -1.35, "strain_along_growth_axis_percent": 0.48, "mean_tensile_stress_in_plane_GPa": -2.5, "mean_bond_lengths_A": {"Ge–Ge": 2.421, "Si–Ge": 2.386, "Si–Si": 2.346}, "band_gap_eV": {"HSE06": 0.83, "HSE06 with spin–orbit coupling": 0.77}, "HSE06_valleys_above_conduction_edge_eV": {"Δ": [0.15, 0.14, 0.0], "X": [0.26, 0.25, 0.07], "L": [0.54, 0.53, 0.29, 0.31], "Γ": [1.27]}, "splitting_of_top_two_valence_bands_from_its_parents_under_this_strain_eV": 0.087, "small_cells_own_highest_level_above_the_valence_edge_eV": -0.01, "structure_before_relaxing": {"cell_A": [[7.778, 0.0, 0.0], [0.0, 11.0, 0.0], [0.0, 0.0, 7.949]], "symbols": ["Ge", "Ge", "Ge", "Si", "Ge", "Ge", "Ge", "Ge", "Si", "Ge", "Ge", "Ge", "Si", "Si", "Ge", "Ge", "Ge", "Ge", "Si", "Ge", "Ge", "Si", "Si", "Ge", "Si", "Si", "Si", "Ge", "Ge", "Ge", "Si", "Ge"], "positions_A": [[0.0, 0.0, 0.994], [0.0, 1.375, 2.981], [1.945, 2.75, 2.981], [1.945, 4.125, 0.994], [0.0, 0.0, 4.968], [0.0, 1.375, 6.955], [1.945, 2.75, 6.955], [1.945, 4.125, 4.968], [0.0, 5.5, 0.994], [0.0, 6.875, 2.981], [1.945, 8.25, 2.981], [1.945, 9.625, 0.994], [0.0, 5.5, 4.968], [0.0, 6.875, 6.955], [1.945, 8.25, 6.955], [1.945, 9.625, 4.968], [3.889, 0.0, 0.994], [3.889, 1.375, 2.981], [5.834, 2.75, 2.981], [5.834, 4.125, 0.994], [3.889, 0.0, 4.968], [3.889, 1.375, 6.955], [5.834, 2.75, 6.955], [5.834, 4.125, 4.968], [3.889, 5.5, 0.994], [3.889, 6.875, 2.981], [5.834, 8.25, 2.981], [5.834, 9.625, 0.994], [3.889, 5.5, 4.968], [3.889, 6.875, 6.955], [5.834, 8.25, 6.955], [5.834, 9.625, 4.968]]}, "structure_after_relaxing": {"cell_A": [[7.778, 0.0, 0.0], [0.0, 11.0, 0.0], [0.0, 0.0, 7.922]], "symbols": ["Ge", "Ge", "Ge", "Si", "Ge", "Ge", "Ge", "Ge", "Si", "Ge", "Ge", "Ge", "Si", "Si", "Ge", "Ge", "Ge", "Ge", "Si", "Ge", "Ge", "Si", "Si", "Ge", "Si", "Si", "Si", "Ge", "Ge", "Ge", "Si", "Ge"], "positions_A": [[-0.017, 0.001, 0.993], [-0.027, 1.396, 2.964], [1.937, 2.804, 2.94], [1.947, 4.18, 0.986], [-0.012, 0.006, 4.948], [-0.026, 1.397, 6.939], [1.972, 2.782, 6.963], [1.922, 4.158, 4.956], [0.007, 5.501, 0.963], [-0.026, 6.834, 2.968], [1.97, 8.224, 2.967], [1.946, 9.62, 0.986], [-0.017, 5.52, 4.979], [-0.028, 6.834, 6.936], [1.914, 8.217, 6.935], [1.95, 9.613, 4.955], [3.908, 0.024, 0.96], [3.915, 1.401, 2.968], [5.839, 2.78, 2.967], [5.83, 4.123, 0.988], [3.903, 0.029, 4.982], [3.915, 1.402, 6.936], [5.809, 2.761, 6.937], [5.855, 4.1, 4.956], [3.881, 5.506, 1.014], [3.915, 6.858, 2.94], [5.811, 8.217, 2.963], [5.834, 9.56, 0.986], [3.905, 5.529, 4.925], [3.915, 6.855, 6.962], [5.86, 8.212, 6.938], [5.829, 9.556, 4.954]]}}, "second_layer": {"material": "Si0.9375Sn0.0625", "cell": "one special quasirandom structure of 32 atoms", "unstrained_a_by_Vegards_law_A": 5.5, "mean_strain_in_plane_percent": 0.0, "strain_along_growth_axis_percent": -0.04, "mean_tensile_stress_in_plane_GPa": 0.1, "mean_bond_lengths_A": {"Si–Si": 2.362, "Si–Sn": 2.525}, "band_gap_eV": {"HSE06": 1.006, "HSE06 with spin–orbit coupling": 0.964}, "HSE06_valleys_above_conduction_edge_eV": {"Δ": [0.04, 0.04, 0.0], "X": [0.17, 0.13, 0.09], "L": [0.94, 0.96, 0.96, 0.94], "Γ": [2.0]}, "splitting_of_top_two_valence_bands_from_its_parents_under_this_strain_eV": 0.0, "small_cells_own_highest_level_above_the_valence_edge_eV": 0.038, "structure_before_relaxing": {"cell_A": [[7.778, 0.0, 0.0], [0.0, 11.0, 0.0], [0.0, 0.0, 7.778]], "symbols": ["Si", "Si", "Si", "Si", "Si", "Si", "Si", "Si", "Si", "Si", "Si", "Si", "Si", "Sn", "Si", "Si", "Si", "Si", "Si", "Si", "Si", "Si", "Si", "Si", "Si", "Si", "Si", "Si", "Si", "Si", "Si", "Sn"], "positions_A": [[0.0, 0.0, 0.972], [0.0, 1.375, 2.917], [1.945, 2.75, 2.917], [1.945, 4.125, 0.972], [0.0, 0.0, 4.861], [0.0, 1.375, 6.806], [1.945, 2.75, 6.806], [1.945, 4.125, 4.861], [0.0, 5.5, 0.972], [0.0, 6.875, 2.917], [1.945, 8.25, 2.917], [1.945, 9.625, 0.972], [0.0, 5.5, 4.861], [0.0, 6.875, 6.806], [1.945, 8.25, 6.806], [1.945, 9.625, 4.861], [3.889, 0.0, 0.972], [3.889, 1.375, 2.917], [5.834, 2.75, 2.917], [5.834, 4.125, 0.972], [3.889, 0.0, 4.861], [3.889, 1.375, 6.806], [5.834, 2.75, 6.806], [5.834, 4.125, 4.861], [3.889, 5.5, 0.972], [3.889, 6.875, 2.917], [5.834, 8.25, 2.917], [5.834, 9.625, 0.972], [3.889, 5.5, 4.861], [3.889, 6.875, 6.806], [5.834, 8.25, 6.806], [5.834, 9.625, 4.861]]}, "structure_after_relaxing": {"cell_A": [[7.778, 0.0, 0.0], [0.0, 11.0, 0.0], [0.0, 0.0, 7.775]], "symbols": ["Si", "Si", "Si", "Si", "Si", "Si", "Si", "Si", "Si", "Si", "Si", "Si", "Si", "Sn", "Si", "Si", "Si", "Si", "Si", "Si", "Si", "Si", "Si", "Si", "Si", "Si", "Si", "Si", "Si", "Si", "Si", "Sn"], "positions_A": [[0.003, -0.001, 0.973], [0.02, 1.401, 2.899], [1.964, 2.75, 2.896], [1.961, 4.096, 0.989], [0.116, 0.097, 4.86], [0.02, 1.402, 6.822], [1.945, 2.776, 6.821], [1.962, 4.1, 4.839], [0.015, 5.373, 1.082], [0.022, 6.839, 2.892], [1.95, 8.25, 2.91], [1.964, 9.654, 0.989], [-0.001, 5.402, 4.743], [0.02, 6.852, 6.817], [2.058, 8.356, 6.801], [1.968, 9.662, 4.837], [3.887, 0.026, 0.996], [3.872, 1.405, 2.899], [5.816, 2.724, 2.916], [5.813, 4.095, 0.989], [3.779, 0.127, 4.844], [3.872, 1.406, 6.824], [5.835, 2.75, 6.802], [5.815, 4.098, 4.839], [3.865, 5.473, 0.974], [3.872, 6.846, 2.896], [5.836, 8.143, 2.802], [5.813, 9.648, 1.0], [3.888, 5.501, 4.857], [3.861, 6.852, 6.823], [5.71, 8.25, 6.927], [5.819, 9.648, 4.839]]}}, "superlattice_before_relaxing": {"cell_A": [[7.778, 0.0, 0.0], [0.0, 11.0, 0.0], [0.0, 0.0, 31.394]], "symbols": ["Ge", "Ge", "Ge", "Si", "Ge", "Ge", "Ge", "Ge", "Si", "Ge", "Ge", "Ge", "Si", "Si", "Ge", "Ge", "Ge", "Ge", "Si", "Ge", "Ge", "Si", "Si", "Ge", "Si", "Si", "Si", "Ge", "Ge", "Ge", "Si", "Ge", "Ge", "Ge", "Ge", "Si", "Ge", "Ge", "Ge", "Ge", "Si", "Ge", "Ge", "Ge", "Si", "Si", "Ge", "Ge", "Ge", "Ge", "Si", "Ge", "Ge", "Si", "Si", "Ge", "Si", "Si", "Si", "Ge", "Ge", "Ge", "Si", "Ge", "Si", "Si", "Si", "Si", "Si", "Si", "Si", "Si", "Si", "Si", "Si", "Si", "Si", "Sn", "Si", "Si", "Si", "Si", "Si", "Si", "Si", "Si", "Si", "Si", "Si", "Si", "Si", "Si", "Si", "Si", "Si", "Sn", "Si", "Si", "Si", "Si", "Si", "Si", "Si", "Si", "Si", "Si", "Si", "Si", "Si", "Sn", "Si", "Si", "Si", "Si", "Si", "Si", "Si", "Si", "Si", "Si", "Si", "Si", "Si", "Si", "Si", "Si", "Si", "Sn"], "positions_A": [[7.761, 0.001, 0.993], [7.751, 1.396, 2.964], [1.937, 2.804, 2.94], [1.947, 4.18, 0.986], [7.766, 0.006, 4.948], [7.752, 1.397, 6.939], [1.972, 2.782, 6.963], [1.922, 4.158, 4.956], [0.007, 5.501, 0.963], [7.752, 6.834, 2.968], [1.97, 8.224, 2.967], [1.946, 9.62, 0.986], [7.761, 5.52, 4.979], [7.751, 6.834, 6.936], [1.914, 8.217, 6.935], [1.95, 9.613, 4.955], [3.908, 0.024, 0.96], [3.915, 1.401, 2.968], [5.839, 2.78, 2.967], [5.83, 4.123, 0.988], [3.903, 0.029, 4.982], [3.915, 1.402, 6.936], [5.809, 2.761, 6.937], [5.855, 4.1, 4.956], [3.881, 5.506, 1.014], [3.915, 6.858, 2.94], [5.811, 8.217, 2.963], [5.834, 9.56, 0.986], [3.905, 5.529, 4.925], [3.915, 6.855, 6.962], [5.86, 8.212, 6.938], [5.829, 9.556, 4.954], [7.761, 0.001, 8.915], [7.751, 1.396, 10.886], [1.937, 2.804, 10.862], [1.947, 4.18, 8.908], [7.766, 0.006, 12.87], [7.752, 1.397, 14.861], [1.972, 2.782, 14.885], [1.922, 4.158, 12.878], [0.007, 5.501, 8.885], [7.752, 6.834, 10.89], [1.97, 8.224, 10.889], [1.946, 9.62, 8.908], [7.761, 5.52, 12.901], [7.751, 6.834, 14.858], [1.914, 8.217, 14.857], [1.95, 9.613, 12.877], [3.908, 0.024, 8.882], [3.915, 1.401, 10.89], [5.839, 2.78, 10.889], [5.83, 4.123, 8.91], [3.903, 0.029, 12.904], [3.915, 1.402, 14.858], [5.809, 2.761, 14.859], [5.855, 4.1, 12.878], [3.881, 5.506, 8.936], [3.915, 6.858, 10.863], [5.811, 8.217, 10.885], [5.834, 9.56, 8.908], [3.905, 5.529, 12.847], [3.915, 6.855, 14.884], [5.86, 8.212, 14.86], [5.829, 9.556, 12.876], [0.003, 10.999, 16.817], [0.02, 1.401, 18.743], [1.964, 2.75, 18.74], [1.961, 4.096, 16.833], [0.116, 0.097, 20.705], [0.02, 1.402, 22.666], [1.945, 2.776, 22.665], [1.962, 4.1, 20.683], [0.015, 5.373, 16.926], [0.022, 6.839, 18.736], [1.95, 8.25, 18.754], [1.964, 9.654, 16.833], [7.777, 5.402, 20.587], [0.02, 6.852, 22.661], [2.058, 8.356, 22.645], [1.968, 9.662, 20.682], [3.887, 0.026, 16.84], [3.872, 1.405, 18.743], [5.816, 2.724, 18.76], [5.813, 4.095, 16.833], [3.779, 0.127, 20.688], [3.872, 1.406, 22.668], [5.835, 2.75, 22.646], [5.815, 4.098, 20.684], [3.865, 5.473, 16.818], [3.872, 6.846, 18.74], [5.836, 8.143, 18.646], [5.813, 9.648, 16.844], [3.888, 5.501, 20.701], [3.861, 6.852, 22.667], [5.71, 8.25, 22.771], [5.819, 9.648, 20.684], [0.003, 10.999, 24.592], [0.02, 1.401, 26.518], [1.964, 2.75, 26.515], [1.961, 4.096, 24.608], [0.116, 0.097, 28.479], [0.02, 1.402, 30.441], [1.945, 2.776, 30.44], [1.962, 4.1, 28.458], [0.015, 5.373, 24.7], [0.022, 6.839, 26.511], [1.95, 8.25, 26.529], [1.964, 9.654, 24.608], [7.777, 5.402, 28.362], [0.02, 6.852, 30.436], [2.058, 8.356, 30.42], [1.968, 9.662, 28.456], [3.887, 0.026, 24.614], [3.872, 1.405, 26.518], [5.816, 2.724, 26.534], [5.813, 4.095, 24.608], [3.779, 0.127, 28.463], [3.872, 1.406, 30.443], [5.835, 2.75, 30.42], [5.815, 4.098, 28.458], [3.865, 5.473, 24.593], [3.872, 6.846, 26.515], [5.836, 8.143, 26.421], [5.813, 9.648, 24.619], [3.888, 5.501, 28.475], [3.861, 6.852, 30.442], [5.71, 8.25, 30.545], [5.819, 9.648, 28.458]]}, "superlattice_after_relaxing": {"cell_A": [[7.778, 0.0, 0.0], [0.0, 11.0, 0.0], [0.0, 0.0, 31.394]], "symbols": ["Ge", "Ge", "Ge", "Si", "Ge", "Ge", "Ge", "Ge", "Si", "Ge", "Ge", "Ge", "Si", "Si", "Ge", "Ge", "Ge", "Ge", "Si", "Ge", "Ge", "Si", "Si", "Ge", "Si", "Si", "Si", "Ge", "Ge", "Ge", "Si", "Ge", "Ge", "Ge", "Ge", "Si", "Ge", "Ge", "Ge", "Ge", "Si", "Ge", "Ge", "Ge", "Si", "Si", "Ge", "Ge", "Ge", "Ge", "Si", "Ge", "Ge", "Si", "Si", "Ge", "Si", "Si", "Si", "Ge", "Ge", "Ge", "Si", "Ge", "Si", "Si", "Si", "Si", "Si", "Si", "Si", "Si", "Si", "Si", "Si", "Si", "Si", "Sn", "Si", "Si", "Si", "Si", "Si", "Si", "Si", "Si", "Si", "Si", "Si", "Si", "Si", "Si", "Si", "Si", "Si", "Sn", "Si", "Si", "Si", "Si", "Si", "Si", "Si", "Si", "Si", "Si", "Si", "Si", "Si", "Sn", "Si", "Si", "Si", "Si", "Si", "Si", "Si", "Si", "Si", "Si", "Si", "Si", "Si", "Si", "Si", "Si", "Si", "Sn"], "positions_A": [[7.766, 0.025, 0.908], [7.746, 1.378, 2.933], [1.946, 2.771, 2.97], [1.963, 4.123, 1.009], [7.758, -0.001, 4.94], [7.75, 1.39, 6.943], [1.972, 2.776, 6.974], [1.915, 4.158, 4.966], [0.021, 5.393, 1.135], [7.746, 6.836, 3.033], [1.966, 8.232, 2.942], [1.97, 9.639, 0.944], [7.758, 5.526, 5.033], [7.75, 6.827, 6.984], [1.91, 8.213, 6.949], [1.943, 9.603, 4.954], [3.894, 0.091, 0.972], [3.917, 1.39, 3.02], [5.828, 2.769, 2.973], [5.803, 4.097, 0.98], [3.905, 0.004, 5.016], [3.914, 1.393, 6.958], [5.806, 2.755, 6.949], [5.858, 4.099, 4.963], [3.854, 5.516, 0.983], [3.913, 6.86, 2.925], [5.806, 8.231, 2.994], [5.801, 9.609, 1.043], [3.902, 5.529, 4.918], [3.912, 6.846, 6.97], [5.861, 8.2, 6.972], [5.83, 9.538, 4.995], [7.759, -0.001, 8.934], [7.751, 1.395, 10.915], [1.938, 2.804, 10.885], [1.947, 4.168, 8.924], [7.76, -0.003, 12.9], [7.744, 1.345, 14.932], [1.971, 2.726, 14.898], [1.923, 4.144, 12.913], [0.009, 5.486, 8.915], [7.753, 6.818, 10.909], [1.971, 8.215, 10.919], [1.946, 9.614, 8.931], [7.76, 5.514, 12.921], [7.747, 6.85, 14.854], [1.912, 8.24, 14.924], [1.952, 9.608, 12.915], [3.907, 0.022, 8.911], [3.914, 1.401, 10.92], [5.838, 2.779, 10.92], [5.829, 4.112, 8.93], [3.91, 0.023, 12.93], [3.924, 1.352, 14.917], [5.81, 2.746, 14.923], [5.855, 4.085, 12.924], [3.877, 5.495, 8.948], [3.913, 6.84, 10.88], [5.81, 8.199, 10.894], [5.831, 9.554, 8.931], [3.906, 5.529, 12.882], [3.924, 6.874, 14.917], [5.867, 8.253, 14.872], [5.827, 9.545, 12.867], [-0.004, 10.97, 16.895], [0.024, 1.413, 18.766], [1.955, 2.776, 18.711], [1.941, 4.147, 16.812], [0.123, 0.102, 20.711], [0.021, 1.409, 22.661], [1.945, 2.783, 22.654], [1.967, 4.098, 20.67], [0.003, 5.48, 16.762], [0.026, 6.839, 18.676], [1.952, 8.243, 18.775], [1.941, 9.635, 16.871], [7.78, 5.393, 20.531], [0.021, 6.858, 22.609], [2.064, 8.36, 22.632], [1.976, 9.671, 20.681], [3.898, -0.033, 16.827], [3.871, 1.413, 18.695], [5.827, 2.732, 18.751], [5.838, 4.121, 16.839], [3.777, 0.152, 20.657], [3.874, 1.416, 22.646], [5.838, 2.757, 22.633], [5.814, 4.099, 20.673], [3.887, 5.458, 16.848], [3.872, 6.841, 18.75], [5.835, 8.128, 18.616], [5.844, 9.605, 16.794], [3.89, 5.5, 20.702], [3.865, 6.858, 22.658], [5.711, 8.261, 22.737], [5.816, 9.664, 20.641], [0.004, 11.002, 24.572], [0.019, 1.403, 26.488], [1.963, 2.751, 26.493], [1.961, 4.11, 24.593], [0.122, 0.106, 28.448], [0.024, 1.452, 30.37], [1.942, 2.83, 30.425], [1.96, 4.115, 28.425], [0.015, 5.392, 24.671], [0.019, 6.858, 26.49], [1.951, 8.26, 26.499], [1.965, 9.661, 24.585], [7.778, 5.414, 28.341], [0.029, 6.832, 30.448], [2.063, 8.331, 30.352], [1.97, 9.668, 28.419], [3.889, 0.031, 24.585], [3.875, 1.408, 26.487], [5.819, 2.729, 26.504], [5.817, 4.106, 24.587], [3.777, 0.136, 28.436], [3.864, 1.46, 30.382], [5.833, 2.765, 30.356], [5.817, 4.116, 28.413], [3.87, 5.484, 24.583], [3.875, 6.864, 26.497], [5.835, 8.167, 26.416], [5.815, 9.654, 24.596], [3.887, 5.502, 28.44], [3.853, 6.832, 30.411], [5.706, 8.205, 30.541], [5.822, 9.656, 28.479]]}, "run_times": ["r²SCAN+rVV10 relaxation of a strained layer in VASP, 2 runs (32 atoms): 1,114 to 2,233 s each on 16 vCPUs (AMD EPYC).", "r²SCAN and HSE06 levels of a strained layer in VASP, 2 runs (32 atoms): 374 to 2,086 s each on 16 vCPUs (Intel Xeon).", "r²SCAN levels of a strained layer, without and with spin–orbit coupling, in VASP, 2 runs (32 atoms): 350 to 808 s each on 16 vCPUs (AMD EPYC).", "r²SCAN relaxation of the superlattice in VASP (128 atoms): 1,986 s on 60 vCPUs (AMD EPYC)."]}